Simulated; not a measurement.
{"formula": "Ta2PtSe4S2", "space_group": "C2/m", "property": "plasma frequency and Fermi velocity", "method": {"name": "r²SCAN+rVV10", "program": "The DFT code and BoltzTraP2 26.3.1", "known_error": "In our tests on 28 metals, its plasma frequencies missed the measured ones by 13% in the median and were mostly too high, most of all in the magnets Fe and FeSn, at 1.7 and 2.6 times the measured."}, "notes": ["BoltzTraP2 interpolated the bands from 2169 irreducible k-points. The sums over the Fermi surface are at 300 K, without spin–orbit coupling. The plasma frequency is Drude's, unscreened. All electrons are taken to have one mean free path λ, which isn't calculated. Correlations that make electrons heavier are left out."], "caution": "Some of these results are doubtful; see the notes after them.", "values": {"plasma_frequency_eV": 2.24, "rms_fermi_velocity_1e5_m_per_s": 5.58, "resistivity_times_mean_free_path_1e-16_ohm_m2": 56.4, "lowest_plasma_frequency_eV": 0.2, "highest_plasma_frequency_eV": 3.79, "resistivity_times_mean_free_path_along_best_axis_1e-16_ohm_m2": 19.8, "resistivity_times_mean_free_path_along_worst_axis_1e-16_ohm_m2": null}, "structure": {"cell": {"a": 12.453, "b": 3.349, "c": 10.565, "beta": 118.53}, "sites": [["Pt", "2a", 0, 0, 0], ["Ta", "4i", 0.3193, 0, 0.7112], ["Se", "4i", 0.2247, 0, 0.1302], ["Se", "4i", 0.3452, 0, 0.4672], ["S", "4i", 0.0158, 0, 0.2296]], "relaxed_in": "r²SCAN+rVV10", "starting_structure": "a calculated one from the Open Quantum Materials Database"}, "ground_state": {"method": "r²SCAN+rVV10", "program": "dft", "energy_above_hull_meV_per_atom": 26, "magnetic_order": "none"}, "notes_on_the_results": {"notes": ["The plasma frequency is 3.79 eV along b, 0.78 at 6° from the normal to the ab plane and 0.20 at 6° from a, with a root mean square of 2.24. On their own k-mesh, these sums have 0.13 states per eV and atom at the Fermi level.", "The resistivity times λ is 19.8 × 10⁻¹⁶ Ω m² along b, 402 at 6° from the normal to the ab plane and 4700 at 6° from a, with a harmonic mean of 56.4. A product of over 999 isn't given as a value, since it is only rough, and the k-mesh's noise can make it far too low.", "Its free electrons move almost only along one direction. Such a metal often opens a gap by a Peierls distortion, which needs a larger cell or less symmetry than the relaxation allows."]}, "run_times": {"this_property": ["r²SCAN+rVV10 single point with band energies, 8 runs (9 atoms, 240 k-points): from 9 s (bands at 320 k-points) to 16 s (bands at 1,084 k-points) on 16 vCPUs, summing to 1.9 min.", "BoltzTraP2, band interpolation and Boltzmann transport, 4 runs (9 atoms, 4 bands): from 2 s (125 irreducible k-points) to 22 s (2,169 irreducible k-points) on 4 vCPUs (AMD EPYC), summing to 31 s.", "Together these used 32 vCPU-minutes."]}}